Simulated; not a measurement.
{"formula": "CaRh2Zn3", "space_group": "P6/mmm", "property": "orbital make-up of the electronic states", "method": {"name": "r²SCAN, with Löwdin's projections of the states", "program": "our DFT code", "known_error": "In our tests on 61 crystals, our DFT code and VASP agreed within 0.05 eV on a centre and 1 point on a share nine times in ten, but another choice of orbitals often changes a share by 10 to 60% of itself, and typically moves a centre by 0.1 eV, or by 0.3 for an early metal's d and 0.7 for a metal's p."}, "notes": ["Our DFT code projects the states on free atoms' orbitals, made orthogonal by Löwdin's method, and our own script averages over energy, so counts and shares are approximate.", "A shell's centre is the mean energy of the middle 80% of its filled states, over all its element's atoms, and its marks are the means around their 10% and 90% points. Its count includes its share of the bonds, so a formally empty shell has one too.", "In our tests against measurement (in arXiv:1505.05245 and arXiv:2007.11150), r²SCAN put the d states of Zn and Cd 1.6 to 3.2 eV too high.", "Energies are from the Fermi level, and states are counted down to −12 eV, or −17 for Zn 3d. A shell may have gaps between its marks, so its centre is a mean and needn't be a level. Weight in a distant band can pull a mark far out, and the centre too.", "Densities of states are of both spins, and are converged to about 5%, except beside narrow peaks and in dips. Those at the Fermi level are averaged over about 0.1 eV, so beside a steep edge they take in its tail.", "The empty d shell of Ca is projected on for the shares, and not for the counts.", "The d shell of Ca is wide enough to take in part of the neighbours' states, so its weight at the Fermi level can be too high."], "caution": "Some of these results are doubtful; see the notes after them.", "values": {"filled_shells": {"Rh 4d": {"electrons_per_atom": 8.9, "centre_eV": -2.03, "lower_mark_eV": -4.1, "upper_mark_eV": -0.8}, "Zn 3d": {"electrons_per_atom": 10.0, "centre_eV": -7.14, "lower_mark_eV": -7.5, "upper_mark_eV": -6.7}}, "states_at_the_fermi_level_per_eV_per_atom": 0.29, "mean_states_per_eV_per_atom_in_ranges_from_the_fermi_level": {"−1.5 to 0 eV": 0.83, "−0.3 to 0 eV": 0.33, "0 to 0.3 eV": 0.3, "0 to 1.5 eV": 0.37}, "shares_at_the_fermi_level_percent": {"Rh 4d": 34, "Ca 3d": 11, "Zn 3d": 1, "the rest": 53}, "states_at_the_fermi_level_per_eV_per_atom_of_its_element": {"Ca 3d": 0.19, "Rh 4d": 0.3, "Zn 3d": 0.008}}, "structure": {"cell": {"a": 9.319, "c": 4.044}, "sites": [["Ca", "1a", 0, 0, 0], ["Ca", "2d", "1/3", "2/3", 0.5], ["Rh", "6l", 0.1862, 0.3724, 0], ["Zn", "3f", 0.5, 0, 0], ["Zn", "6k", 0.2949, 0, 0.5]], "relaxed_in": "r²SCAN", "starting_structure": "a guess, made by putting other elements into another crystal's structure, and relaxing or resizing it with learned potentials"}, "ground_state": {"method": "r²SCAN", "program": "our DFT code", "energy_above_hull_meV_per_atom": 0, "magnetic_order": "none"}, "notes_on_the_results": {"notes": ["Within 1.5 eV of the Fermi level the density of states, per eV and atom and averaged over about 0.1 eV, is highest (1.91) at −1.40 eV. It stays above half of that from −2.78 to −1.23 eV, which reaches beyond those 1.5 eV. Within 1.5 eV of the Fermi level it is lowest (0.24) at +0.55 eV.", "The rest of the states lies in shells that aren't named, such as most elements' outer s, or in no orbital, as between the atoms. At the Fermi level it is so large that the named shells are a poor description. Most metals' empty p shells aren't projected on, so their neighbours' counts and shares take in part of that weight.", "The remaining notes are on the crystal's structure and ground state.", "Learned potentials relaxed some other structures of this formula and put them higher, and DFT didn't calculate them, so one may still be lower."]}, "run_times": {"this_property": ["Our DFT code, r²SCAN single point with density of states, 2 runs (18 atoms, 225 k-points, 1,024-point k-mesh for the density of states): 40 to 45 s each on 16 vCPUs (Intel Xeon).", "Of these, the runs added for the analysis of the shells (methods run: r²SCAN) used 11 vCPU-minutes.", "Of these, the runs added for the analysis of the Fermi level (methods run: r²SCAN) used 12 vCPU-minutes.", "A calculation may also rest on runs that weren't added for it."]}}